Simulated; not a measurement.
{"formula": "CuAg8", "space_group": "Immm", "property": "orbital make-up of the electronic states", "method": {"name": "r²SCAN, with Löwdin's projections of the states", "program": "our DFT code", "known_error": "In our tests on 61 crystals, our DFT code and VASP agreed within 0.05 eV on a centre and 1 point on a share nine times in ten, but another choice of orbitals often changes a share by 10 to 60% of itself, and typically moves a centre by 0.1 eV, or by 0.3 for an early metal's d and 0.7 for a metal's p."}, "notes": ["Our DFT code projects the states on free atoms' orbitals, made orthogonal by Löwdin's method, and our own script averages over energy, so counts and shares are approximate.", "A shell's centre is the mean energy of the middle 80% of its filled states, over all its element's atoms, and its marks are the means around their 10% and 90% points. Its count includes its share of the bonds, so a formally empty shell has one too.", "Energies are from the Fermi level, and states are counted down to −12 eV. A shell may have gaps between its marks, so its centre is a mean and needn't be a level. Weight in a distant band can pull a mark far out, and the centre too.", "Densities of states are of both spins, and are converged to about 5%, except beside narrow peaks and in dips. Those at the Fermi level are averaged over about 0.1 eV, so beside a steep edge they take in its tail."], "caution": "Some of these results are doubtful; see the notes after them.", "values": {"filled_shells": {"Cu 3d": {"electrons_per_atom": 9.8, "centre_eV": -2.36, "lower_mark_eV": -3.6, "upper_mark_eV": -1.9}, "Ag 4d": {"electrons_per_atom": 9.9, "centre_eV": -4.82, "lower_mark_eV": -6.2, "upper_mark_eV": -3.4}}, "states_at_the_fermi_level_per_eV_per_atom": 0.26, "mean_states_per_eV_per_atom_in_ranges_from_the_fermi_level": {"−1.5 to 0 eV": 0.25, "−0.3 to 0 eV": 0.27, "0 to 0.3 eV": 0.26, "0 to 1.5 eV": 0.25}, "shares_at_the_fermi_level_percent": {"Ag 4d": 13, "Cu 3d": 3, "the rest": 84}, "states_at_the_fermi_level_per_eV_per_atom_of_its_element": {"Cu 3d": 0.081, "Ag 4d": 0.038}}, "structure": {"cell": {"a": 2.887, "b": 3.999, "c": 26}, "sites": [["Cu", "2a", 0, 0, 0], ["Ag", "4i", 0, 0, 0.1074], ["Ag", "4i", 0, 0, 0.2215], ["Ag", "4i", 0, 0, 0.3352], ["Ag", "4i", 0, 0, 0.448]], "relaxed_in": "r²SCAN", "starting_structure": "a calculated one from the Open Quantum Materials Database"}, "ground_state": {"method": "r²SCAN", "program": "our DFT code", "energy_above_hull_meV_per_atom": 42, "magnetic_order": "none"}, "notes_on_the_results": {"notes": ["Within 1.5 eV of the Fermi level the density of states, per eV and atom and averaged over about 0.1 eV, is highest (0.27) at −0.10 eV. Within 1.5 eV of the Fermi level it is lowest (0.24) at −0.55 eV.", "The rest of the states lies in shells that aren't named, such as most elements' outer s, or in no orbital, as between the atoms. At the Fermi level it is so large that the named shells are a poor description. Most metals' empty p shells aren't projected on, so their neighbours' counts and shares take in part of that weight.", "The remaining notes are on the crystal's structure and ground state.", "Another structure of this formula, one from OQMD in space group I4/mmm, lies 11 meV per atom below the crystal."]}, "run_times": {"this_property": ["Our DFT code, r²SCAN single point with density of states (9 atoms, 12×12×12 k-mesh, 23×23×23 k-mesh for the density of states): 2.7 min on 16 vCPUs (Intel Xeon)."]}}